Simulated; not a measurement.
{"formula": "BaPt2O4", "space_group": "I4_1/a", "property": "orbital make-up of the electronic states", "method": {"name": "r²SCAN, with Löwdin's projections of the states", "program": "our DFT code", "known_error": "In our tests on 61 crystals, our DFT code and VASP agreed within 0.05 eV on a centre and 1 point on a share nine times in ten, but another choice of orbitals often changes a share by 10 to 60% of itself, and typically moves a centre by 0.1 eV, or by 0.3 for an early metal's d and 0.7 for a metal's p."}, "notes": ["Our DFT code projects the states on free atoms' orbitals, made orthogonal by Löwdin's method, and our own script averages over energy, so counts and shares are approximate.", "A shell's centre is the mean energy of the middle 80% of its filled states, over all its element's atoms, and its marks are the means around their 10% and 90% points. Its count includes its share of the bonds, so a formally empty shell has one too.", "What a shell has below the lowest energy that is counted, as in the 2s bands of N, O and F, is left out, so its count can be short.", "Energies are from the Fermi level, and states are counted down to −12 eV, or −17 for Ba 5p. A shell may have gaps between its marks, so its centre is a mean and needn't be a level. Weight in a distant band can pull a mark far out, and the centre too.", "Densities of states are of both spins, and are converged to about 5%, except beside narrow peaks and in dips. Those at the Fermi level are averaged over about 0.1 eV, so beside a steep edge they take in its tail.", "The rest of the states lies in shells that aren't named, such as most elements' outer s, or in no orbital, as between the atoms. Most metals' empty p shells aren't projected on, so their neighbours' counts and shares take in part of that weight.", "The empty d shell of Ba is projected on for the shares, and not for the counts.", "The d shell of Ba is wide enough to take in part of the neighbours' states, so its weight at the Fermi level can be too high.", "These states are calculated without spin–orbit coupling, which would split Ba 5p and Pt 5d."], "caution": "The crystal's structure or ground state is in some doubt; see the notes after the results.", "values": {"filled_shells": {"Ba 5p": {"electrons_per_atom": 5.9, "centre_eV": -11.6, "lower_mark_eV": -11.8, "upper_mark_eV": -10.2}, "Pt 5d": {"electrons_per_atom": 8.0, "centre_eV": -3.15, "lower_mark_eV": -6.6, "upper_mark_eV": -0.7}, "O 2p": {"electrons_per_atom": 5.0, "centre_eV": -4.0, "lower_mark_eV": -7.0, "upper_mark_eV": -0.9}}, "states_at_the_fermi_level_per_eV_per_atom": 0.48, "mean_states_per_eV_per_atom_in_ranges_from_the_fermi_level": {"−1.5 to 0 eV": 0.86, "−0.3 to 0 eV": 0.53, "0 to 0.3 eV": 0.64, "0 to 1.5 eV": 0.19}, "shares_at_the_fermi_level_percent": {"Pt 5d": 55, "O 2p": 39, "Ba 5d": 1, "the rest": 5}, "states_at_the_fermi_level_per_eV_per_atom_of_its_element": {"Ba 5d": 0.047, "Pt 5d": 0.93, "O 2p": 0.33}}, "structure": {"origin_choice": 2, "cell": {"a": 6.309, "c": 10.385}, "sites": [["Ba", "4a", 0, 0.25, 0.125], ["Pt", "8d", 0, 0, 0.5], ["O", "16f", 0.1549, 0.0111, 0.3355]], "relaxed_in": "r²SCAN", "starting_structure": "a calculated one from the Alexandria database"}, "ground_state": {"method": "r²SCAN", "program": "our DFT code", "energy_above_hull_meV_per_atom": 37, "magnetic_order": "none"}, "notes_on_the_results": {"notes": ["Within 1.5 eV of the Fermi level the density of states, per eV and atom and averaged over about 0.1 eV, is highest (1.28) at −0.90 eV. It stays above half of that from −1.88 to −0.38 eV, which reaches beyond those 1.5 eV. Within 1.5 eV of the Fermi level it is lowest (0.000) at the upper end of that range.", "The remaining notes are on the crystal's structure and ground state.", "The crystal lies 37 meV per atom above another structure of this formula, one from our own calculations in space group P-1."]}, "run_times": {"this_property": ["Our DFT code, r²SCAN single point with density of states, 2 runs (14 atoms, 7×7×7 k-mesh, 13×13×13 k-mesh for the density of states): 31 to 32 s each on 16 vCPUs (AMD EPYC).", "Of these, the runs added for the analysis of the shells (methods run: r²SCAN) used 8.5 vCPU-minutes.", "Of these, the runs added for the analysis of the Fermi level (methods run: r²SCAN) used 8.3 vCPU-minutes.", "A calculation may also rest on runs that weren't added for it."]}}